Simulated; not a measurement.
{"formula": "Ag2InGaS4", "space_group": "I-4", "property": "Seebeck coefficient against doping and temperature", "of": {"carriers": "holes"}, "method": {"name": "Boltzmann equation at a constant relaxation time, on HSE06's bands with spin–orbit coupling, as our own script fitted them to its levels and r²SCAN's", "program": "The DFT code and BoltzTraP2 26.3.1"}, "notes": ["BoltzTraP2 interpolated the bands from 196 k-points that symmetry leaves distinct, and misses further points near the edges by about 2 meV.", "Each mass is that of one parabolic band with as many holes and the same conductivity or Seebeck coefficient.", "The values without an axis are for grains of all orientations side by side.", "While one sign of carrier conducts, the coefficient depends on how the relaxation time changes with energy, and not on its length. The second set of values has scattering in proportion to the density of states, which in doped crystals missed measurements by more, nearly always falling short, and sometimes had the wrong sign.", "Doping only moves the Fermi level in the static crystal's bands, which is crude at 10²¹ per cm³. Phonon drag and polarons are left out, and whether the crystal can be so doped or so heated isn't calculated.", "The remaining notes are on the crystal's structure and ground state.", "r²SCAN puts Cu's and Ag's filled d levels too high, so such a compound's gap is typically 0.6 to 1.1 eV too narrow, and can close."], "caution": "Some of these results are doubtful; see the notes after them.", "values": {"net_doping_per_cm3": [1e+18, 1e+19, 1e+20, 1e+21], "seebeck_coefficient_microvolt_per_K": {"300 K": [546, 353, 190, 77], "600 K": [687, 489, 299, 138], "900 K": [753, 555, 359, 178]}, "seebeck_coefficient_with_scattering_by_density_of_states_microvolt_per_K": {"300 K": [431, 239, 89, 23], "600 K": [569, 372, 189, 59], "900 K": [650, 453, 260, 101]}, "seebeck_coefficient_by_axis_microvolt_per_K": {"a": {"300 K": [576, 381, 204, 78], "600 K": [698, 500, 307, 140], "900 K": [759, 561, 365, 181]}, "c": {"300 K": [510, 318, 165, 76], "600 K": [667, 470, 283, 132], "900 K": [741, 543, 348, 171]}}, "conductivity_over_relaxation_time_1e18_per_ohm_m_s": {"300 K": [0.029, 0.28, 2.6, 21], "600 K": [0.022, 0.22, 2.2, 18], "900 K": [0.018, 0.18, 1.8, 16]}, "conductivity_over_relaxation_time_by_axis_1e18_per_ohm_m_s": {"a": {"300 K": [0.024, 0.24, 2.4, 21], "600 K": [0.022, 0.22, 2.1, 19], "900 K": [0.018, 0.18, 1.8, 16]}, "c": {"300 K": [0.039, 0.37, 2.9, 20], "600 K": [0.024, 0.24, 2.2, 18], "900 K": [0.018, 0.18, 1.8, 15]}}, "fermi_level_below_the_valence_band_top_eV": {"300 K": [-0.09, -0.03, 0.04, 0.17], "600 K": [-0.26, -0.14, -0.02, 0.14], "900 K": [-0.47, -0.29, -0.11, 0.1]}, "conductivity_mass_in_electron_masses": {"300 K": [0.98, 1.0, 1.1, 1.3], "600 K": [1.3, 1.3, 1.3, 1.5], "900 K": [1.5, 1.5, 1.6, 1.8]}, "seebeck_mass_in_electron_masses": {"300 K": [1.5, 1.6, 1.9, 2.7], "600 K": [2.2, 2.2, 2.3, 2.7], "900 K": [2.5, 2.5, 2.5, 2.6]}, "highest_power_factor_over_relaxation_time_1e10_W_per_m_K2_s": {"300 K": 13, "600 K": 35, "900 K": 50}, "doping_at_that_power_factor_per_cm3": {"300 K": 6e+20, "600 K": 1e+21, "900 K": 1e+21}, "seebeck_coefficient_at_that_power_factor_microvolt_per_K": {"300 K": 97, "600 K": 140, "900 K": 178}, "with_a_coefficient_of_at_least_100_microvolt_per_K": {"highest_power_factor_over_relaxation_time_1e10_W_per_m_K2_s": {"300 K": 13}, "doping_at_that_power_factor_per_cm3": {"300 K": 6e+20}, "seebeck_coefficient_at_that_power_factor_microvolt_per_K": {"300 K": 101}}, "gap_of_these_bands_eV": 1.83}, "structure": {"cell": {"a": 5.823, "c": 10.873}, "sites": [["Ag", "2a", 0, 0, 0], ["Ag", "2c", 0, 0.5, 0.25], ["In", "2b", 0, 0, 0.5], ["Ga", "2d", 0, 0.5, 0.75], ["S", "8g", 0.2244, 0.2653, 0.6316]], "relaxed_in": "r²SCAN", "starting_structure": "a calculated one from the Materials Project"}, "ground_state": {"method": "r²SCAN", "program": "dft", "energy_above_hull_meV_per_atom": 0, "magnetic_order": "none"}, "notes_on_the_results": {"notes": ["The bands are r²SCAN's, corrected by a fit to HSE06's own levels at 42 k-points. Near the edges the fit misses a point that is left out of it by about 2 meV, on average.", "The bands have a gap of 1.83 eV, against a gap of 1.16 eV in r²SCAN with spin–orbit coupling.", "Within 0.3 eV of their top, the valence bands have maxima at Γ (one valley) and at Γ (one valley, shared by 2 bands, 0.19 eV lower).", "The highest power factor is sought among the dopings of 10¹⁷ to 10²¹ per cm³ that give the coefficient the carriers' own sign, and leave the Fermi level within 0.5 eV of the gap. At 900 K it is still rising at one of those limits. At 300 K its coefficient is under 100 μV/K in size, so the carriers' own conduction of heat would leave a poor thermoelectric."], "on_the_method": {"known_error": "In our only tests with gaps over 1 eV in r²SCAN, on three oxides and TiCoSb, whose gaps reach 2.2 eV, it fell short of all 14 measured coefficients, typically by a third."}}, "run_times": {"this_property": ["r²SCAN+SOC single point with band energies, 4 runs (8 atoms, 4×4×4 k-mesh): from 12 s (bands at 15 k-points) to 33 s (bands at 94 k-points) on 16 vCPUs (AMD EPYC), summing to 90 s.", "r²SCAN+SOC single point with band energies, 2 runs (8 atoms, 4×4×4 k-mesh): 20 s (bands at 4 k-points) and 25 s (bands at 6 k-points) on 4 vCPUs (AMD EPYC).", "Gaussian-process model of a hybrid's correction to the bands, 3 runs: 1 s each on 4 vCPUs (AMD EPYC), summing to 3 s.", "HSE06+SOC single point with band energies, 2 runs (8 atoms, 3×3×3 k-mesh, light settings): 2.4 min (bands at 16 k-points) and 3.2 min (bands at 20 k-points) on 16 vCPUs (AMD EPYC).", "BoltzTraP2, band interpolation and Boltzmann transport (8 atoms, 10 bands, 196 irreducible k-points): 9 s on 4 vCPUs (AMD EPYC).", "BoltzTraP2, band interpolation and search for valleys (8 atoms, 10 bands, 196 irreducible k-points): 8 s on 4 vCPUs (AMD EPYC).", "Together these used 2.0 vCPU-hours."]}}